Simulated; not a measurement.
{"formula": "ErW(CN)8·4H2O", "space_group": "P4/nmm", "property": "relaxed structure and formation energy", "method": {"name": "r²SCAN+rVV10", "program": "our DFT code", "known_error": "On molecular and organic crystals with hydrogen in our tests, none with a Hubbard U, it put 14 formation energies 0.1 eV per atom below their measured enthalpies, and made volumes 5% too small, on average. Its competing phases and elements may have used one too. Put on one zero, their energies agreed within 0.13 meV per atom in nine of ten, but about one magnetic run in fifty ended in another state."}, "notes": ["The hull is built from a list of measured and predicted phases of these elements, in the same method. Most of those were relaxed by a learned potential and then loosely by DFT, which in a few left the potential's cell as it was.", "The formation energy leaves out zero-point energy, which matters with so much hydrogen.", "A label such as C1 counts that element's sites, in the structure's order.", "Our list of phases has no other structure of this formula, so none was compared.", "Er is calculated as trivalent, with its 4f electrons held in the core, so their moment and levels are left out. Its PAW file is pslibrary's, regenerated with an added f projector that was set by agreement with VASP.", "Holding 4f in the core leaves false steps in formation energy from one lanthanide to the next. In our tests against measurement, and relative to La₂O₃, the sesquioxides in plain r²SCAN are bound too weakly by 0.4 eV for each Pr, 0.25 for Nd and 0.1 for Sm, and too strongly by up to 0.1 for Tb to Er and 0.2 for Tm. Gd's and Lu's, with 4f in the valence, are 0.15 and 0.2 too weak on that scale. The steps are smaller in alloys. The energy above the hull mostly cancels these steps. A frozen 4f shell overstates the lanthanides' contraction. In our r²SCAN tests against measured cells, insulators' volumes were typically 2% too large with Pr or Nd and 1 to 2% too small with Dy to Tm, against 0.5% too large with Y, La or Lu.", "Its gap is called direct or indirect in the zone of the magnetic cell, which is twice as large as the crystal's primitive cell and folds its bands.", "It has no run with spin–orbit coupling, since our DFT code can't add it with our PAW files that hold 4f electrons in the core, and we run VASP with it for magnetic cells of at most 48 atoms, where this one has 120.", "Without a U, the gap in r²SCAN+rVV10 of a compound with moments on an open d shell can be several times too narrow.", "The calculation leaves out spin–orbit coupling, which is strong on W, and can change or remove the moments, and with them the order and any gap.", "r²SCAN+rVV10 can choose the wrong magnetic order, or give one to a crystal that really has none."], "values": {"formation_energy_eV_per_atom": -0.393, "energy_above_hull_meV_per_atom": 390, "band_gap_eV": 1.17, "gap_is_direct": true, "least_direct_gap_eV": 1.17, "density_g_per_cm3": 2.53, "volume_Å3_per_atom": 13.81, "magnetic_order_without_4f_moments": "antiferromagnetic", "kind_of_order_is_decided_in_this_method": true, "net_moment_without_4f_moments_μB_per_formula_unit": 0.0, "dimensions_of_bonding": 2, "is_polar": false, "nearest_neighbours_Å": {"O–H": 0.98, "C–N": 1.16, "W–C": 2.14, "Er–O": 2.33}, "neighbours": {"Er": "4 O at 2.33 Å and 4 N at 2.40 Å [ErO₄N₄ square antiprism]", "W": "8 C (4 at 2.14 and 4 at 2.15 Å) [WC₈ triangular dodecahedron]", "C1 and C2": "1 N at 1.16 Å and 1 W at 2.14 to 2.15 Å (N–C–W 178 to 179°)", "O": "2 H at 0.98 Å (107° apart) and 1 Er at 2.33 Å", "N1": "1 C at 1.16 Å and 1 Er at 2.40 Å", "N2": "1 C at 1.16 Å", "H": "1 O at 0.98 Å, facing 1 N at 1.83 Å (O–H···N 166°)"}, "lowest_mixture_of_other_formulas": [{"formula": "C3H6N6", "space_group": "P2_1/c", "share_of_atoms": 0.556, "formation_energy_eV_per_atom": -0.23}, {"formula": "C", "share_of_atoms": 0.156}, {"formula": "Er2WO6", "space_group": "P2/c", "share_of_atoms": 0.15, "formation_energy_eV_per_atom": -3.432, "structure_is_from": "the Materials Project"}, {"formula": "W(NH3)O3", "space_group": "P1", "share_of_atoms": 0.089, "formation_energy_eV_per_atom": -1.387, "structure_is_from": "our own calculations"}, {"formula": "WN2H2", "space_group": "R3m", "share_of_atoms": 0.028, "formation_energy_eV_per_atom": -0.579, "structure_is_from": "our own calculations"}, {"formula": "N2", "space_group": "P4_2/mnm", "share_of_atoms": 0.022, "formation_energy_eV_per_atom": -0.047, "structure_is_from": "the Materials Project"}], "energy_above_that_mixture_meV_per_atom": 390}, "structure": {"origin_choice": 2, "cell": {"a": 10.393, "c": 7.669}, "sites": [["Er", "2c", 0.25, 0.25, 0.2923], ["W", "2a", 0.75, 0.25, 0], ["C", "8i", 0.25, 0.5529, 0.0807], ["C", "8i", 0.25, 0.6293, 0.772], ["O", "8j", 0.1146, 0.1146, 0.4503], ["N", "8i", 0.25, 0.0522, 0.1301], ["N", "8i", 0.25, 0.5658, 0.6481], ["H", "16k", 0.0433, 0.1501, 0.5181]], "relaxed_in": "r²SCAN+rVV10", "before_relaxation": {"source": "a measured one from the Crystallography Open Database", "space_group": "P4/nmm", "origin_choice": 2, "cell": {"a": 10.46, "c": 7.777}, "sites": [["Er", "2c", 0.25, 0.25, 0.2889], ["W", "2a", 0.75, 0.25, 0], ["C", "8i", 0.25, 0.5531, 0.0821], ["C", "8i", 0.25, 0.6288, 0.7741], ["O", "8j", 0.1158, 0.1158, 0.4515], ["N", "8i", 0.25, 0.0515, 0.1309], ["N", "8i", 0.25, 0.5659, 0.6538], ["H", "16k", 0.043, 0.15, 0.504]]}}, "measured": ["Measured at 173 K: a = 10.460 Å and c = 7.777 Å (Inorganic Chemistry, 2012; COD 4329416). The relaxed volume is 2.6% smaller. In the measured cell, the relaxed fractional coordinates put every atom but H within 0.05 Å of its measured place, and every H within 0.11 Å. A measured place of H is often rough, above all where it was found with X-rays, which hardly see H and put it too near the atom that it is bonded to."], "notes_on_the_results": {"notes": ["DFT reaches this structure both by itself and after a learned potential has taken the relaxation's first steps. No distortion of lower symmetry was looked for, except any that an order of spins or orbitals brings, so the crystal may be unstable against one.", "The strongest bonds, judged by their lengths, form layers, and the shortest contact between those is N–H at 1.83 Å. Between atoms other than H it is O–N at 2.79 Å.", "The formation energy is relative to hcp Er (taken without spin, though weak 5d moments would lower that metal by about 20 meV per atom in r²SCAN with 4f frozen), bcc W, graphite, O₂ molecules, N₂ molecules and H₂ molecules."]}, "run_times": {"relaxation_and_ground_state": ["The learned potential PET-OMat, first guess at the structure, which DFT may not use (60 atoms): 18 s on 4 vCPUs (AMD EPYC).", "Our DFT code, r²SCAN+rVV10 single point, 11 runs: from 13 s (60 atoms, 16 k-points, light settings) to 40 s (120 atoms, 8 k-points, spin-polarised, light settings) on 16 vCPUs (AMD EPYC), summing to 5.0 min.", "Our DFT code, r²SCAN+rVV10 relaxation, 5 runs (spin-polarised): from 27 s (60 atoms, 54 k-points, 2 steps) to 1.7 min (120 atoms, 36 k-points, 3 steps) on 16 vCPUs (AMD EPYC), summing to 4.6 min.", "Our DFT code, r²SCAN+rVV10 single point with band energies, 2 runs (120 atoms, 36 k-points, spin-polarised): 2.4 min (bands at 19 k-points) and 2.7 min (bands at 23 k-points) on 16 vCPUs (AMD EPYC).", "Together these used 3.9 vCPU-hours."]}}